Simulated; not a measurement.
{"film": "amorphous InGaZnO₄ (cooled at 270 K/ps)", "defect": "an oxygen vacancy", "method": "Plane-wave PAW DFT in VASP 6.6.1, with the potentials In_d, Ga_d_GW, Zn, O and H, at 450 eV, in a periodic amorphous cell of about 72 metal atoms, made self-consistent at the one k-point (¼, ¼, ¼). Each run begins with a rough one in PBEsol, which in a charged cell gives a BRMIX warning, as it starts from neutral atoms. Every run is a single point at a structure that r²SCAN relaxed in our DFT code, in a cell that a learned potential had quenched. A defect's structure is a minimum from a search about one site. It needn't be the lowest there, nor its charge the stable one. The cell has one defect for about 100 O, and a uniform background cancels any charge. Its O are matched to the perfect film's by the least movement, which also names any vacant site, and a distance from the defect is from the nearest of that site and its H. r²SCAN and LAK are meta-GGAs, and HSE06 is a screened hybrid. A shift is a core electron's binding energy, as XPS sees it, less its element's mean in the perfect cell. An initial-state shift has no hole, and is that of the depth of r²SCAN's 1s level, for the metals too. A shift with the hole comes from the cost in total energy of taking an electron from one atom's O 1s, In 3d, Ga 2p or Zn 2p shell and out of the cell, while the valence electrons relax, without spin, and the atoms and the other core electrons are held. That cost less the 1s level's depth is set against its mean over eight O, or two atoms of that metal, drawn at random from the perfect cell, and the difference is added to the initial-state shift. A defect's cell is aligned with the perfect one on the levels of the half of the atoms that lie furthest from the defect. The atoms described are any hydroxyl's O, the nearest metal to any H on metal and, where electrons are trapped, the nearby metal or pair of metals whose spheres gain most s electrons in r²SCAN. Beside an H, those must also match the metals that hold the electrons in our DFT code. If that leaves no O or no metal, the most changed one is added, which is that within 4 Å whose 1s level the defect moves most, up or down. In, Ga and Zn count as bonded to O within 2.65, 2.35 and 2.5 Å, and to H within 2.45, 2.2 and 2.25, and H to O within 1.3.", "film's_making": "The film is modelled by 8 cubic, periodic and stoichiometric cells of 168 atoms, with no surface and no hydrogen of their own. A learned potential cooled each from a melt, at 270 K/ps from 1,900 to 700 K, at no pressure. r²SCAN relaxed the cells to zero pressure, though a cube keeps a shear stress of about 1 GPa, and aged them: it put a vacancy (neutral, and +2) or a proton at each O, or a hydride beside each metal atom, relaxed, undid that and relaxed again, and kept any form that was over 0.04 eV lower with no O–O or metal–metal bond. A wider search can still find lower ones. A sputtered or ALD film isn't made so, and its structure may differ.", "known_errors": "An initial-state shift can have the wrong sign beside a defect: in our first 450 or so defects, r²SCAN's hole added 0.4 to 1.0 eV at a hydroxyl, and took 0.3 to 1.0 eV from a metal with trapped electrons, 0.2 ± 0.1 from a hydride's metal and 0.1 ± 0.2 from an O beside a vacancy. Beside a charged defect that was alone, with no free carriers, the shifts would be roughly 0.2 eV higher for each positive charge and lower for each negative one, which can be 100% of them, and that isn't added. The few drawn atoms leave the zero of the shifts with a hole unsure by about 0.04 eV, or 8% of a shift of 0.5 eV. In five defects' cells, a cutoff of 600 eV or four k-points moved r²SCAN's shifts by at most 0.01 eV, or 2% of their mean size. Between gases, such shifts were within about 5% of those of PySCF with all electrons, though each metal had only two or three gases. No larger cell was tried, and no second code has repeated a film.", "lab_check": "Against hydroxyls' measured O 1s shifts in eight crystalline hydroxides and oxyhydroxides, r²SCAN's were 14% (0.16 eV) off on average, mostly too small, which passes our bar of 25%. LAK's and HSE06's were 12% off. In amorphous InGaZnO₄, ZnGa₂O₄ and ZnAl₂O₄, seven separations of O 1s from a metal's line, less the same in that metal's own oxide, were 92% (0.23 eV) off in r²SCAN, which misses that bar, though the sources themselves scatter by 0.1 to 0.3 eV. The shifts of metal–metal bonds in GaSe and InSe had the right sign and were 33% too small, but are too few for a test. No shift at a vacancy or a hydride was checked.", "series": "XPS shifts: oxygen vacancies in amorphous InGaZnO₄ (cooled at 270 K/ps)", "cell": {"name": "cell 2, site 107", "atoms_with_no_defect": "In24 Ga24 Zn24 O96", "side_Å": 13.05, "film's_density_g/cm³": 5.75}, "charge": "0", "metals_about_the_vacant_site_in_the_perfect_film": "InGa2", "atoms_within_4_Å_of_the_defect_or_described_below,_by_their_numbers_in_this_cell,_xyz_in_Å": "the vacant site: 0.00 0.00 0.00; Ga 28: 1.33 0.88 -0.49; In 14: -0.60 1.33 1.36; Ga 44: 0.02 -2.14 0.12; O 89: -1.07 1.68 -0.92; O 133: 0.71 -1.40 1.66; O 114: -0.30 -1.83 -1.61; O 81: 1.63 0.08 -2.26; O 93: 2.90 0.24 0.35; Ga 35: -2.34 0.70 -1.75; O 84: 1.54 2.54 -1.32; Zn 61: 1.60 -1.88 -2.17; O 105: 1.83 -2.73 -0.39; O 99: -0.58 0.19 3.27; O 118: -3.06 -0.89 -1.18; O 112: -1.30 -2.97 1.11; In 7: 2.80 -1.70 1.29; Zn 51: 0.25 0.37 -3.68; Zn 60: -2.02 -1.83 -2.55; O 77: -1.62 0.13 -3.41; O 125: -0.18 3.45 1.60; In 9: -0.66 -2.15 3.10; O 158: -2.73 2.38 1.42; In 13: -0.37 3.50 -1.72", "about_this_form": ["In r²SCAN this form's highest filled level lies 0.3 to 0.7 eV under the conduction edge. ", "The perfect film here is a lower form of the cell, to which the search for this defect led, though the drawn atoms are the first form's."], "atoms": [{"line": "O 1s of atom 84", "is": "the most changed O within 4 Å", "neighbours_(and_how_many_O_each_metal_has)": "Ga at 1.87 Å (3 O), Zn at 2.04 Å (4 O), In at 2.18 Å (5 O), In at 2.29 Å (6 O)", "from_the_defect_Å": 3.25, "in_the_perfect_film": "Ga at 1.83 Å (4 O), Zn at 2.07 Å (4 O), In at 2.19 Å (5 O), In at 2.40 Å (6 O)", "moved_from_there_Å": 0.16, "initial-state_shift_in_r²SCAN_eV": -0.29, "of_which_the_change_from_the_perfect_film_eV": -0.4, "shift_with_the_hole_eV": {"r²SCAN": -0.48, "LAK": -0.53, "HSE06": -0.53}}, {"line": "In 3d of atom 14", "is": "a metal with a share of the trapped electrons", "neighbours": "O at 2.17, 2.23, 2.35 and 2.37 Å; nearest metal Ga at 2.71 Å", "from_the_defect_Å": 1.99, "in_the_perfect_film": "O at 2.12, 2.13, 2.13, 2.19 and 2.24 Å; nearest metal Ga at 2.94 Å", "moved_from_there_Å": 0.43, "s_electrons_gained_in_r²SCAN": 0.14, "initial-state_shift_in_r²SCAN_eV": 0.58, "of_which_the_change_from_the_perfect_film_eV": -0.02, "shift_with_the_hole_eV": {"r²SCAN": -0.1, "LAK": -0.07, "HSE06": -0.19}}, {"line": "Ga 2p of atom 28", "is": "a metal with a share of the trapped electrons", "neighbours": "O at 1.87, 1.89 and 1.96 Å; nearest metal In at 2.71 Å", "from_the_defect_Å": 1.67, "in_the_perfect_film": "O at 1.83, 1.84, 1.84 and 1.90 Å; nearest metal In at 2.96 Å", "moved_from_there_Å": 0.29, "s_electrons_gained_in_r²SCAN": 0.08, "initial-state_shift_in_r²SCAN_eV": 0.07, "of_which_the_change_from_the_perfect_film_eV": -0.07, "shift_with_the_hole_eV": {"r²SCAN": -0.78, "LAK": -0.81, "HSE06": -0.88}}], "other_atoms_within_4_Å": {"columns": "the atom (and its neighbours), its distance from the defect in Å, its initial-state shift in r²SCAN, and the change in that from the perfect film, in eV", "rows": ["Ga 44 (4 O, was 5 O) 2.14 0.07 0.09", "O 89 (In2Ga) 2.19 -0.18 -0.02", "O 133 (In2Ga, was In3Ga) 2.29 -0.39 0.28", "O 114 (GaZn2, was GaZn3) 2.46 -0.35 -0.26", "O 81 (InGaZn2) 2.78 0.24 -0.28", "O 93 (In2Ga) 2.94 -0.16 -0.35", "Ga 35 (4 O) 3.01 -0.16 -0.23", "Zn 61 (4 O) 3.28 0.10 -0.14", "O 105 (In2GaZn) 3.31 0.30 -0.06", "O 99 (In3Ga) 3.33 -0.15 -0.08", "O 118 (GaZn2) 3.39 -0.32 -0.16", "O 112 (InGa2) 3.43 0.21 -0.14", "In 7 (6 O) 3.52 -0.53 -0.06", "Zn 51 (4 O) 3.71 0.09 -0.28", "Zn 60 (5 O) 3.73 -0.27 -0.22", "O 77 (InGaZn2) 3.78 0.40 -0.36", "O 125 (In2Ga) 3.80 -0.40 -0.16", "In 9 (6 O) 3.83 0.40 0.04", "O 158 (InGa3) 3.89 0.65 -0.18", "In 13 (5 O) 3.92 -0.04 -0.06"]}, "initial-state_shifts_in_r²SCAN_of_the_cell's_95_O": {"mean_change_from_the_perfect_film_of_the_13_within_4_Å_eV": -0.17, "greatest_eV": {"here": 0.77, "at_the_same_sites_in_the_perfect_film": 0.83}, "number_over_+0.8_eV": {"here": 0, "at_the_same_sites_in_the_perfect_film": 1}}, "mean_seconds_for_one_hole_on_16_vCPUs,_with_the_last_two_starting_from_r²SCAN's_orbitals": {"the start in PBEsol": 278, "r²SCAN": 521, "LAK": 722, "HSE06": 2895}, "run_times": ["r²SCAN ground state, with core levels and field gradients, in VASP, 2 runs (167 to 168 atoms): 632 to 724 s each on 16 vCPUs (AMD EPYC).", "single points with a core hole in r²SCAN, then LAK, then HSE06, in VASP, 3 runs (167 atoms): 2,603 to 6,572 s each on 16 vCPUs (AMD EPYC).", "LAK ground state, with core levels and field gradients, in VASP (167 atoms): 987 s on 16 vCPUs (Intel Xeon).", "HSE06 ground state, with core levels and field gradients, in VASP (167 atoms): 2,765 s on 16 vCPUs (Intel Xeon)."]}